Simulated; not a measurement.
{"formula": "Mg6Zn2In", "space_group": "Immm", "property": "electric field gradients and quadrupole couplings", "method": {"name": "r²SCAN", "program": "dft", "known_error": "In our tests on 74 crystals, 83 quadrupole couplings of various elements lay typically 10% from the measured ones, and within 25% four times in five, though small ones can be far off."}, "notes": ["The gradients are for atoms at rest. Vzz is the tensor's principal value of largest size. A coupling is the size of eQVzz/h, for the isotope's tabulated quadrupole moment Q (Stone, IAEA, INDC(NDS)-0833, 2021). A site's number counts its element's sites in the structure's order.", "Spin–orbit coupling is left out, which can move the gradients at and beside In. In our tests it moved some heavy elements' by next to nothing, and Bi's in Bi₂Se₃ by over half."], "caution": "Some of these results are doubtful; see the notes after them.", "values": {"sites": {"Mg1": {"Vzz_1e21_V_per_m2": -0.44, "asymmetry": 0.26, "isotope": "25Mg", "quadrupole_coupling_size_MHz": 2.12, "highest_NQR_line_MHz": 0.628}, "Mg2": {"Vzz_1e21_V_per_m2": 0.88, "asymmetry": 0.12, "isotope": "25Mg", "quadrupole_coupling_size_MHz": 4.21, "highest_NQR_line_MHz": 1.26}, "Mg3": {"Vzz_1e21_V_per_m2": -1.0, "asymmetry": 0.25, "isotope": "25Mg", "quadrupole_coupling_size_MHz": 4.79, "highest_NQR_line_MHz": 1.42}, "Zn1": {"Vzz_1e21_V_per_m2": -2.29, "asymmetry": 0.67, "isotope": "67Zn", "quadrupole_coupling_size_MHz": 6.74, "highest_NQR_line_MHz": 1.88}, "Zn2": {"Vzz_1e21_V_per_m2": -0.76, "asymmetry": 0.97, "isotope": "67Zn", "quadrupole_coupling_size_MHz": 2.24, "highest_NQR_line_MHz": 0.596}, "In1": {"Vzz_1e21_V_per_m2": 2.99, "asymmetry": 0.5, "Vzz_axis": "along a (towards a neighbouring Zn)", "isotope": "115In", "quadrupole_coupling_size_MHz": 55.7, "highest_NQR_line_MHz": 9.1}, "In2": {"Vzz_1e21_V_per_m2": -2.66, "asymmetry": 0.63, "Vzz_axis": "along c", "isotope": "115In", "quadrupole_coupling_size_MHz": 49.7, "highest_NQR_line_MHz": 8.01}}}, "structure": {"cell": {"a": 8.555, "b": 8.979, "c": 9.754}, "sites": [["Mg", "8l", 0, 0.2081, 0.1744], ["Mg", "8m", 0.2954, 0, 0.2508], ["Mg", "8n", 0.3098, 0.2825, 0], ["Zn", "4e", 0.1527, 0, 0], ["Zn", "4i", 0, 0, 0.3737], ["In", "2b", 0, 0.5, 0.5], ["In", "2d", 0.5, 0, 0.5]], "relaxed_in": "r²SCAN", "starting_structure": "a calculated one from the Alexandria database"}, "ground_state": {"method": "r²SCAN", "program": "dft", "energy_above_hull_meV_per_atom": 30, "magnetic_order": "none"}, "notes_on_the_results": {"notes": ["At In1, a coarser mesh of k-points changes the gradient by 16%.", "At In2, a coarser mesh of k-points changes the gradient by 11%.", "By Löwdin's projections, In1's p orbital along the axis of Vzz holds 1.19 electrons, and the two across it 1.29 each on average; In2's p orbital along the axis of Vzz holds 1.32 electrons, and the two across it 1.27 each on average. These counts move charge from anions to cations, so they compare only between sites with like neighbours, and to about 0.03 electron. In our tests an imbalance of under 0.2 electron followed the gradient poorly.", "At Mg1, Mg2, Mg3, Zn1 and Zn2, a coarser mesh of k-points may change the gradient by up to a quarter, or by 0.04 × 10²¹ V/m² where it is small.", "Where the asymmetry is near 1, Vzz's sign and axis say little."]}, "run_times": {"this_property": ["r²SCAN single point with electric field gradients, 2 runs (18 atoms): 15 s (256 k-points) and 23 s (500 k-points) on 16 vCPUs (AMD EPYC).", "r²SCAN single point (18 atoms, 256 k-points): 23 s on 16 vCPUs (AMD EPYC).", "Together these used 16 vCPU-minutes."]}}